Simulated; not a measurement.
{"formula": "Na3Nd2SbSe6", "space_group": "C2/m", "property": "Bader charges", "method": {"name": "r²SCAN+rVV10, with Bader's analysis of the density", "program": "our DFT code", "known_error": "In our tests on ten compounds of lanthanides with 4f in the core, our DFT code's charge on the lanthanide was 0.03 to 0.08 e higher than VASP's, and no other element's differed by more."}, "notes": ["A Bader charge is not an oxidation state: in a salt it's usually smaller, and in an alloy it also counts how the atoms share the space.", "Our own script averages the atoms' charges, and gives any maximum of the density on a bond between two like atoms of a non-metal or metalloid to those atoms.", "The values leave out spin–orbit coupling.", "The remaining notes are on the crystal's structure and ground state.", "Nd is calculated as trivalent, with its 4f electrons held in the core, so their moment and levels are left out. Its PAW file is pslibrary's, regenerated with an added f projector that was set by agreement with VASP.", "The gap in r²SCAN+rVV10 is usually too narrow, but the 4f levels that are left out, above all Pr's and Tb's, can really lie inside a wide gap, and make the real one narrower still.", "The ground state's values with spin–orbit coupling are our DFT code's without it, plus the changes that VASP finds in r²SCAN, since our DFT code can't add it with our PAW files that hold 4f electrons in the core."], "values": {"mean_charges_e": {"Na": 0.86, "Nd": 1.87, "Sb": 1.09, "Se": -1.23}, "mean_basin_volumes_Å3": {"Na": 9.7, "Nd": 19.8, "Sb": 21.9, "Se": 37.7}}, "structure": {"cell": {"a": 7.29, "b": 12.629, "c": 7.292, "beta": 109.44}, "sites": [["Na", "2a", 0, 0, 0], ["Na", "4g", 0, 0.3358, 0], ["Nd", "4h", 0, 0.1669, 0.5], ["Sb", "2d", 0, 0.5, 0.5], ["Se", "4i", 0.2528, 0, 0.7369], ["Se", "8j", 0.2426, 0.337, 0.7391]], "relaxed_in": "r²SCAN+rVV10", "starting_structure": "a calculated one from the Alexandria database"}, "ground_state": {"method": "r²SCAN+rVV10", "program": "our DFT code", "energy_above_hull_meV_per_atom": 9, "magnetic_order_without_4f_moments": "none"}, "run_times": {"this_property": ["Our DFT code, r²SCAN+rVV10 single point with Bader charges (12 atoms, 5×5×5 k-mesh): 16 s on 16 vCPUs (Intel Xeon)."]}}